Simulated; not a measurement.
{"formula": "PaPuVO6", "space_group": "P-31c", "property": "refractive index and optical absorption", "method": {"name": "r²SCAN by independent particles, moved to HSE06's gap, without excitons, local fields, phonons or spin–orbit coupling", "program": "dft", "known_error": "We have no test on magnets, and in our tests on 54 other crystals with direct gaps over 1.2 eV, it missed the refractive index measured below the gap by 3% on average."}, "notes": ["Spin–orbit coupling, which is left out, splits a partly filled f shell, and may change the gap and this spectrum markedly.", "HSE06 can hold up moments and open a false gap in a compound that is really a metal, as many with one d electron or a mixed valence are.", "The onsets share the error of HSE06's gap. We have no test on such magnets, and in our tests on four magnetic dioxides of actinides HSE06 missed the measured gap by 0.3 eV on average.", "Coordinates of k are in the reciprocal axes of the conventional cell.", "The remaining notes are on the crystal's structure and ground state.", "Few compounds of Pa have been made, so a missing competing phase is likelier than usual.", "A partly filled 5f shell has several states in r²SCAN, and a calculation can end in one that is up to 0.1 eV per atom above the lowest, with another gap and another ranking of the magnetic orders.", "r²SCAN puts the filled 5f levels of plutonium too high and the empty ones too low, so the real gap may be much wider than r²SCAN's, as it was by 1.5 to 2 eV in our tests of three dioxides.", "The ground state's two gaps alone don't show whether spin–orbit coupling has inverted the bands.", "r²SCAN can choose the wrong magnetic order, or give one to a crystal that really has none."], "caution": "Some of these results are doubtful; see the notes after them.", "values": {"refractive_index_at_long_wavelengths": 2.71, "electronic_permittivity": 7.35, "refractive_index_at_589_nm": 2.91, "refractive_index_at_589_nm_by_polarisation": {"across c": 3.23, "along c": 2.34}, "birefringence_at_long_wavelengths": 0.057, "birefringence_at_589_nm": 0.888, "abbe_number": null, "onset_of_direct_absorption_at_1_per_μm_eV": 1.43, "onset_above_band_gap_eV": 0.03, "onset_of_direct_absorption_at_10_per_μm_eV": 1.61, "direct_absorption_at_589_nm_per_μm": 57, "efficiency_of_an_ideal_solar_cell_0.5_μm_thick_by_direct_absorption_percent": 32.1}, "structure": {"cell": {"a": 5.413, "c": 9.704}, "sites": [["Pa", "2c", "1/3", "2/3", 0.25], ["Pu", "2b", 0, 0, 0], ["V", "2d", "2/3", "1/3", 0.25], ["O", "12i", 0.0259, 0.3572, 0.637]], "relaxed_in": "r²SCAN", "starting_structure": "a calculated one from the Alexandria database"}, "ground_state": {"method": "r²SCAN", "program": "dft", "energy_above_hull_meV_per_atom": 148, "magnetic_order": "ferromagnetic"}, "notes_on_the_results": {"notes": ["Every transition is moved up by 1.18 eV, which makes the least direct gap 1.41 eV, as in HSE06. That is also its band gap.", "The transition across r²SCAN's least direct gap, at a point near k = (0.1, 0, 0), is forbidden or nearly so: its Kane energy 2|p|²/m is under 0.01 eV. No transition at that point up to 3.0 eV higher has a mean Kane energy of 1 eV.", "Up to 8 eV, the mean ε₂, smoothed by 0.1 eV, has peaks of 12 at 2.1 eV, 1.7 at 3.1 eV and 2.4 at 4.6 eV.", "Light of 589 nm lies above the direct gap, so the index there is the real part of a complex one, which we haven't tested and which can change fast with the wavelength. The mean index doesn't rise from 656 nm to 486, where it is 2.93 and 0.77, so it has no Abbe number.", "Sunlight (AM1.5G) offers 32.6 mA/cm² above the band gap of 1.41 eV, of which a film 500 nm thick on a mirror, with no reflection at its front, absorbs 31.4. With only the radiative loss of a perfect absorber with that gap, a film's efficiency would be 32.1%. That is as uncertain as the absorption near the edge.", "The shift exceeds the gap that it corrects, so the strength of the absorption near the edge is uncertain. Where that absorption is strong, the index is uncertain too, even at long wavelengths. In a magnet one shift for all transitions is crude, and those within an ion's own shell, which colour many such crystals, are missing. With Pa and Pu, spin–orbit coupling could lower the edge by anything from almost nothing to about 1.2 eV, and no value from this spectrum is corrected for that. If p, d or f levels of Pa and Pu form a band edge, spin–orbit coupling mixes them, which can brighten a weak or forbidden transition, though not one that parity forbids. r²SCAN misplaces the f levels of Pa and Pu, so the transitions from or to them are unreliable.", "The remaining notes are on the crystal's structure and ground state.", "The ground state's moments on plutonium are the spins alone, without the orbital moments that spin–orbit coupling brings. The real moments on plutonium, and their order, may be quite different, or they may vanish."]}, "run_times": {"this_property": ["HSE06 single point with band energies, 2 runs (18 atoms, 48 k-points, bands at 4 k-points, spin-polarised): 2.9 to 6.2 min each on 16 vCPUs.", "PBEsol+U single point, 2 runs (18 atoms, 12 k-points, spin-polarised): 18 to 28 s each on 4 vCPUs (Intel Xeon).", "PBEsol+U search for the lowest filling of the orbitals (18 atoms, 12 k-points, spin-polarised, light settings): 5.1 min on 4 vCPUs (Intel Xeon).", "r²SCAN single point with independent-particle optics, 2 runs (18 atoms, 192 k-points, spin-polarised): 62 s (1 k-point for the optics, 80 empty bands) and 14 min (112 empty bands, k·p interpolation between the k-points) on 16 vCPUs (Intel Xeon).", "Together these used 6.8 vCPU-hours."]}}